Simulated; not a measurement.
{"formula": "Lu2BiO2", "space_group": "I4/mmm", "property": "electric field gradients and quadrupole couplings", "method": {"name": "r²SCAN", "program": "dft", "known_error": "In our tests on 74 crystals, 83 quadrupole couplings of various elements lay typically 10% from the measured ones, and within 25% four times in five, though small ones can be far off."}, "notes": ["The gradients are for atoms at rest. Vzz is the tensor's principal value of largest size. A coupling is the size of eQVzz/h, for the isotope's tabulated quadrupole moment Q (Stone, IAEA, INDC(NDS)-0833, 2021, and for Bi arXiv:2503.19488). The gradients are calculated with harder PAW data than usual, which can change the gradients at elements other than Bi by about a tenth.", "Spin–orbit coupling is left out, which can move the gradients at and beside Lu and Bi. In our tests it moved some heavy elements' by next to nothing, and Bi's in Bi₂Se₃ by over half."], "caution": "Some of these results are doubtful; see the notes after them.", "structure": {"cell": {"a": 3.791, "c": 13.222}, "sites": [["Lu", "4e", 0, 0, 0.3313], ["Bi", "2a", 0, 0, 0], ["O", "4d", 0, 0.5, 0.25]], "relaxed_in": "r²SCAN", "starting_structure": "a guess, made by putting other elements into another crystal's structure, and relaxing or resizing it with learned potentials"}, "values": {"sites": {"Lu": {"Vzz_1e21_V_per_m2": 15.3, "asymmetry": 0.0, "isotope": "175Lu", "quadrupole_coupling_size_MHz": 1294, "highest_NQR_line_MHz": 277}, "Bi": {"Vzz_1e21_V_per_m2": -82.0, "asymmetry": 0.0, "Vzz_axis": "along c", "isotope": "209Bi", "quadrupole_coupling_size_MHz": 836, "highest_NQR_line_MHz": 139}, "O": {"Vzz_1e21_V_per_m2": 1.14, "asymmetry": 0.0, "isotope": "17O", "quadrupole_coupling_size_MHz": 0.703, "highest_NQR_line_MHz": 0.211}}}, "ground_state": {"method": "r²SCAN", "program": "dft", "energy_above_hull_meV_per_atom": 0, "magnetic_order": "none"}, "notes_on_the_results": {"notes": ["By Löwdin's projections, Bi's p orbital along the axis of Vzz holds 1.45 electrons, and the two across it 1.14 each on average. These counts move charge from anions to cations, so they compare only between sites with like neighbours, and to about 0.03 electron. In our tests such counts followed large changes of a gradient, but not always those of about 10%.", "At Lu and O, a coarser mesh of k-points may change the gradient by up to a quarter, or by 0.04 × 10²¹ V/m² where it is small."]}, "run_times": {"this_property": ["r²SCAN single point with electric field gradients, 2 runs (5 atoms, 800 eV cutoff): 34 s (1,944 k-points) and 67 s (4,096 k-points) on 4 vCPUs (AMD EPYC).", "r²SCAN single point (5 atoms, 972 k-points): 10 s on 4 vCPUs (AMD EPYC).", "Together these used 7.4 vCPU-minutes."]}}